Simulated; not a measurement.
{"formula": "Fe3Sb4O6F6", "space_group": "R3m", "property": "effective masses", "method": {"name": "r²SCAN+U without spin–orbit coupling or phonons, as the bare bands' conductivity masses, averaged over each edge's carriers at 300 K", "program": "The DFT code and BoltzTraP2 26.3.1"}, "notes": ["A carrier's mass is the harmonic mean over directions.", "The distance to the next band is the least at one k-point, among the states within 0.1 eV of the edge.", "Spin–orbit coupling on its heavy atoms can change the masses markedly.", "The moments are held in their order, which a real crystal may have lost at 300 K. Another order, even of nearly the same energy, can halve or double a heavy mass.", "These masses can depend strongly on the U, and with the same U two codes differed by a quarter in one of our tests. Real carriers in such a crystal may hop as small polarons, which are left out.", "The remaining notes are on the crystal's structure and ground state.", "In our tests on oxides, the gap in r²SCAN with a U missed measured ones by 0.5 eV on average, and was about as often too wide as too narrow.", "r²SCAN+U can choose the wrong magnetic order, or give one to a crystal that really has none.", "With a U, an order of the d orbitals can distort a crystal far more than it really does."], "caution": "Some of these results are doubtful; see the notes after them.", "values": {"electron_mass_mₑ": 0.61, "electron_masses_by_direction_mₑ": {"in the ab plane": 0.61, "along c": 0.6}, "electron_density_of_states_mass_mₑ": 0.94, "effective_density_of_conduction_states_at_300_K_per_cm3": 2.3e+19, "distance_to_the_next_conduction_band_of_its_spin_eV": 0.0, "hole_mass_mₑ": 23, "hole_masses_by_direction_mₑ": {"in the ab plane": 21, "along c": 29}, "hole_density_of_states_mass_mₑ": 19, "effective_density_of_valence_states_at_300_K_per_cm3": 2e+21, "distance_to_the_next_valence_band_of_its_spin_eV": 0.0}, "structure": {"cell": {"a": 11.791, "c": 7.104}, "sites": [["Fe", "9b", 0.1654, 0.8346, 0], ["Sb", "3a", 0, 0, 0.9845], ["Sb", "9b", 0.1043, 0.8957, 0.5598], ["O", "9b", 0.0813, 0.9187, 0.8322], ["O", "9b", 0.2519, 0.7481, 0.1675], ["F", "18c", 0.001, 0.2546, 0.1714]], "relaxed_in": "r²SCAN+U (U = 2.5 eV on Fe)", "starting_structure": "a calculated one from the Open Quantum Materials Database"}, "ground_state": {"method": "r²SCAN+U", "program": "dft", "energy_above_hull_meV_per_atom": 7, "magnetic_order": "antiferromagnetic"}, "notes_on_the_results": {"notes": ["Two bands of one spin meet at the conduction bottom.", "Two bands of one spin meet at the valence top.", "The magnetic cell is twice as large as the crystal's primitive cell. That folds the bands, so the next band can be the same one, brought from another wavevector.", "The remaining notes are on the crystal's structure and ground state.", "The crystal's relaxation began in space group I-43m with 19 atoms in the primitive cell, and didn't keep that symmetry."], "on_the_method": {"known_error": "We have no test on magnets or on bands as narrow as its holes', whose masses depend strongly on the functional and the U, and whose real carriers often hop as small polarons."}}, "run_times": {"this_property": ["r²SCAN+U single point with band energies, 5 runs (38 atoms, 80 k-points, spin-polarised): from 45 s (bands at 16 k-points) to 8.6 min (bands at 320 k-points) on 16 vCPUs, summing to 20 min.", "BoltzTraP2, band interpolation and Boltzmann transport (38 atoms, 10 bands, 116 irreducible k-points): 3 s on 4 vCPUs (AMD EPYC).", "Together these used 5.3 vCPU-hours."]}}